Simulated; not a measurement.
{"formula": "SnB2O3F2", "space_group": "P31m", "property": "surface energy and band edges", "of": {"face": "(1 0 -1 0)", "termination": "half a plane of SnO, with BF at 1.30 Å beneath it as cut"}, "method": {"name": "r²SCAN on a slab, with HSE06 for the band edges that are marked so", "program": "dft", "known_error": "In our tests on ten faces, ionisation energies were on average 0.4 eV off in HSE06 and 0.8 in r²SCAN, and up to 1.1 and 1.7 too low (MgO), and seven faces' affinities 0.3 and 0.4 eV off on average, and up to 0.9 and 1.2; the surface energy is untested."}, "notes": ["The cut parts groups that share a corner in the crystal, and leaves the bridging O on only one of them. Such a face may bond again in a way that wasn't found, and lie much lower.", "The band edges are the crystal's own, and leave out the face's states in the gap.", "Layers, chains or molecules can stay where the learned potential left them, with forces under the limit, so the outer atoms' moves are unsure.", "The cut leaves half of one plane on each side, and a face that ends in a whole plane can have very different values.", "The cut breaks 9.3 Sn–O (2.27 Å) and 4.6 B–O (1.47 Å) bonds per nm², for the two new faces together.", "The slab is bare and stoichiometric. A learned potential (PET-OMat) chose its cut and starting positions, from which r²SCAN relaxed it, with its middle held. A reconstruction may have been missed.", "The values leave out spin–orbit coupling.", "The remaining notes are on the crystal's structure and ground state.", "The gap in r²SCAN is typically 20 to 30% too narrow, by our tests."], "caution": "Some of these results are doubtful; see the notes after them.", "structure": {"cell": {"a": 4.509, "c": 4.78}, "sites": [["Sn", "1a", 0, 0, 0], ["B", "2b", "1/3", "2/3", 0.3987], ["O", "3c", 0.3941, 0, 0.2948], ["F", "2b", "1/3", "2/3", 0.6945]], "relaxed_in": "r²SCAN", "starting_structure": "a calculated one from the Open Quantum Materials Database", "slab": {"atoms": 80, "thickness_A": 19.5, "surface_cell": {"a": 4.51, "b": 9.56, "gamma": 90.0}}}, "values": {"surface_energy_J_per_m2": 0.46, "ionisation_energy_eV": 6.69, "electron_affinity_eV": 1.71, "ionisation_energy_hse06_eV": 7.12, "electron_affinity_hse06_eV": 1.36, "gap_at_face_eV": 4.6, "empty_surface_states_below_conduction_bottom_eV": 0.38, "tensile_surface_stress_averaged_over_directions_N_per_m": 0.8, "outer_atoms_move_out_from_slab_middle_A": {"Sn": -0.28, "O": -0.77}}, "ground_state": {"method": "r²SCAN", "program": "dft", "energy_above_hull_meV_per_atom": 0, "magnetic_order": "none"}, "notes_on_the_results": {"notes": ["Relaxing forms new B–F bonds of 1.46 Å.", "It moves F atoms by up to 2.8 Å, so the values are of a face that has rearranged, and may no longer end as it was cut."]}, "run_times": {"this_property": ["The learned potential PET-OMat, first guess at the structure, which DFT may not use (8 atoms): 9 s on 4 vCPUs (AMD EPYC).", "The learned potential PET-OMat, screening and relaxations of candidate slabs, 5 runs (at most 128 atoms): from 72 s (1 face) to 6.2 min (13 faces) on 16 vCPUs, summing to 20 min.", "r²SCAN relaxation in a fixed cell, 2 runs (8 k-points, cell with vacuum): 42 s (48 atoms, 8 steps) and 69 s (80 atoms, 10 steps) on 16 vCPUs (AMD EPYC).", "r²SCAN single point, 13 runs: from 20 s (8 atoms, 2,592 k-points) to 8.8 min (144 atoms, 42 k-points, cell with vacuum) on 16 vCPUs (AMD EPYC), summing to 24 min.", "r²SCAN single point, 7 runs: from 9 s (8 atoms, 192 k-points) to 41 s (48 atoms, 6 k-points, cell with vacuum) on 4 vCPUs (AMD EPYC), summing to 2.5 min.", "r²SCAN single point with band energies (80 atoms, 15 k-points, bands at 22 k-points, cell with vacuum): 87 s on 16 vCPUs (AMD EPYC).", "r²SCAN single point with band energies, 2 runs (8 atoms, bands at 1 k-point): 8 s (4×4×4 k-mesh) and 8 s (96 k-points) on 4 vCPUs (AMD EPYC).", "HSE06 single point with band energies (8 atoms, 4×4×4 k-mesh, bands at 1 k-point): 14 s on 16 vCPUs (AMD EPYC).", "HSE06 single point (48 atoms, 6 k-points, cell with vacuum): 9.0 min on 16 vCPUs (AMD EPYC).", "Together these used 15 vCPU-hours.", "These runs were for 6 cuts of its faces together."]}}